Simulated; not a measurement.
{"formula": "ZrAuZn2", "space_group": "Cmcm", "property": "relaxed structure and formation energy", "method": {"name": "r²SCAN", "program": "our DFT code", "known_error": "On alloys and other crystals with few anions or none in our tests, it missed measured formation enthalpies by 0.05 eV per atom and volumes by 1.5% on average. Its competing phases and elements may have used any of our builds. Put on one zero, their energies agreed within 0.13 meV per atom in nine of ten, but about one magnetic run in fifty ended in another state."}, "notes": ["A learned potential took the relaxation's first steps, and DFT finished it. No distortion of lower symmetry was looked for, except any that an order of spins or orbitals brings, so the crystal may be unstable against one.", "The values with spin–orbit coupling rest on a further run, with no atom moved. All the others leave it out. In our tests on six compounds, our DFT code and VASP differed by 0.01 eV per atom on average in the coupling's effect on the formation energy.", "The hull is built from a list of measured and predicted phases of these elements, in the same method. Most of those were relaxed by a learned potential and then loosely by DFT, which in a few left the potential's cell as it was.", "In our tests the cohesive energies of 22 transition metals missed by 0.4 eV per atom on average, and a compound carries its elements' errors in proportion.", "The states at the Fermi level are averaged over about 0.1 eV.", "The formation energy is relative to ω-Zr (lower in r²SCAN than its usual form), fcc Au and hcp Zn.", "Our list of phases has no other structure of this formula, so none was compared."], "structure": {"cell": {"a": 4.319, "b": 9.845, "c": 6.377}, "sites": [["Zr", "4c", 0, 0.0864, 0.25], ["Au", "4c", 0, 0.7952, 0.25], ["Zn", "8f", 0, 0.3805, 0.0531]], "relaxed_in": "r²SCAN", "before_relaxation": {"source": "a calculated one from the Alexandria database", "space_group": "Cmcm", "cell": {"a": 4.364, "b": 9.916, "c": 6.458}, "sites": [["Zr", "4c", 0, 0.0865, 0.25], ["Au", "4c", 0, 0.7959, 0.25], ["Zn", "8f", 0, 0.3802, 0.0522]]}}, "values": {"formation_energy_eV_per_atom": -0.427, "energy_above_hull_meV_per_atom": 0, "cohesive_energy_eV_per_atom": 3.44, "band_gap_eV": 0.0, "states_at_fermi_level_per_eV_per_atom": 0.48, "unenhanced_sommerfeld_coefficient_mJ_per_K2_per_mol_of_atoms": 1.14, "density_g_per_cm3": 10.26, "volume_Å3_per_atom": 16.95, "magnetic_order": "none", "formation_energy_with_spin_orbit_eV_per_atom": -0.451, "band_gap_with_spin_orbit_eV": 0.0, "states_at_fermi_level_with_spin_orbit_per_eV_per_atom": 0.48, "dimensions_of_bonding": 3, "is_polar": false, "nearest_neighbours_Å": {"Zn–Zn": 2.45, "Au–Zn": 2.59, "Zr–Au": 2.87}, "neighbours": {"Zr": "5 Au (1 at 2.87, 2 at 2.98 and 2 at 3.40 Å), 10 Zn (4 at 2.92, 2 at 3.16 and 4 at 3.22 Å) and 2 Zr at 3.61 Å", "Au": "6 Zn (2 at 2.59 and 4 at 2.64 Å) and 5 Zr (1 at 2.87, 2 at 2.98 and 2 at 3.40 Å)", "Zn": "2 Zn at 2.45 and 2.51 Å, 3 Au (1 at 2.59 and 2 at 2.64 Å) and 5 Zr (2 at 2.92, 1 at 3.16 and 2 at 3.22 Å)"}, "shortest_distances_of_other_pairs_Å": {"Au–Au": 3.95}, "lowest_mixture_of_other_formulas": [{"formula": "ZrAuZn", "space_group": "P6_3/mmc", "share_of_atoms": 0.462, "formation_energy_eV_per_atom": -0.536, "structure_is_from": "Alexandria"}, {"formula": "Zr2AuZn16", "space_group": "R3m", "share_of_atoms": 0.365, "formation_energy_eV_per_atom": -0.216, "structure_is_from": "Alexandria"}, {"formula": "Zr3Au4Zn2", "space_group": "C2/m", "share_of_atoms": 0.173, "formation_energy_eV_per_atom": -0.575, "structure_is_from": "Alexandria"}], "energy_above_that_mixture_meV_per_atom": -1}, "notes_on_the_results": {"notes": ["The relaxed crystal is itself among the listed phases, one from Alexandria.", "No lower state came from starting with parallel or opposed spins."]}, "run_times": {"relaxation_and_ground_state": ["The learned potential PET-MAD, first guess at the structure, which DFT may not use (8 atoms): 11 s on 4 vCPUs (Intel Xeon).", "Our DFT code, r²SCAN single point, 8 runs (8 atoms): from 10 s (240 k-points, light settings) to 42 s (240 k-points, spin-polarised, light settings) on 4 vCPUs (Intel Xeon), summing to 2.8 min.", "Our DFT code, r²SCAN single point, 4 runs (16 atoms, spin-polarised, light settings): from 7 s (120 k-points) to 44 s (160 k-points) on 16 vCPUs, summing to 70 s.", "Our DFT code, r²SCAN relaxation (8 atoms, 300 k-points, 5 steps): 10 s on 16 vCPUs (AMD EPYC).", "Our DFT code, r²SCAN single point with band energies (8 atoms, 320 k-points, bands at 261 k-points): 12 s on 16 vCPUs (Intel Xeon).", "Our DFT code, r²SCAN single point with density of states (8 atoms, 162 k-points, 1,296-point k-mesh for the density of states): 12 s on 16 vCPUs (Intel Xeon).", "Our DFT code, r²SCAN+SOC single point with density of states (8 atoms, 162 k-points, 1,296-point k-mesh for the density of states): 32 s on 16 vCPUs (Intel Xeon).", "Together these used 48 vCPU-minutes."]}}